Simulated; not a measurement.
{"formula": "BaZnF4", "space_group": "Cmc2_1", "property": "the elastic constants, and the bulk, shear and Young's moduli", "method": {"name": "small strains, starting from the crystal as relaxed in rev-vdW-DF2", "program": "VASP 6.6.1", "run_in": "rev-vdW-DF2", "as_run": ["VASP strained the relaxed crystal, in rev-vdW-DF2."], "by_quantity": ["bulk modulus: rev-vdW-DF2, Hill's mean"], "in_general": "The cell is strained slightly along each independent direction, its atoms are relaxed, and the elastic constants are read from the stresses, in the ground state's own method and magnetic order. The moduli are Hill's means for a dense polycrystal at 0 K. They say how a perfect crystal gives at first, and nothing of when it yields or breaks. Our DFT code, VASP or ABINIT gives the forces and stresses, and our own scripts fit the constants to them. Outside our DFT code they also relax the atoms, and they correct VASP's stress for its cutoff."}, "notes": ["VASP strained the relaxed crystal, in rev-vdW-DF2."], "values": {"bulk_modulus_in_GPa": 58, "shear_modulus_in_GPa": 25, "Young's_modulus_in_GPa": 65}, "structure": {"cell": {"a": 4.236, "b": 14.551, "c": 5.84}, "sites": [["Ba", "4a", 0, 0.1469, 0], ["Zn", "4a", 0, 0.4119, 0.038], ["F", "4a", 0, 0.0775, 0.5511], ["F", "4a", 0, 0.3002, 0.2414], ["F", "4a", 0, 0.3307, 0.7658], ["F", "4a", 0, 0.4701, 0.3682]], "relaxed_in": "rev-vdW-DF2", "starting_structure": "a measured one from the Crystallography Open Database"}, "notes_on_the_results": {"notes": ["Elastic constants in GPa (atoms relaxed under strains of about 1%, x along a and y in the plane of a and b): C₁₁ = 130, C₁₂ = 44.0, C₁₃ = 62.9, C₂₂ = 71.7, C₂₃ = 34.1, C₃₃ = 76.0, C₄₄ = 17.7, C₅₅ = 40.6, C₆₆ = 28.0.", "A polycrystal, by Hill's mean: bulk modulus 58.1 GPa, shear modulus 24.7 GPa, Young's modulus 65.0 GPa, Poisson's ratio 0.31."]}, "run_times": {"this_calculation": ["The learned potential PET-OMat, finite-difference Hessian to precondition DFT's relaxation, 7 runs (12 atoms): 9 to 14 s each on 4 vCPUs (Intel Xeon), summing to 74 s.", "VASP, rev-vdW-DF2 relaxation in a fixed cell for the elastic constants, 7 runs (12 atoms, 135 k-points): from 2.5 min (2 steps) to 7.5 min (3 steps) on 16 vCPUs, summing to 41 min.", "Together these used 11 vCPU-hours."]}}